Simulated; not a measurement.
{"formula": "Y3CuTe2", "space_group": "C2/m", "property": "band gap", "method": {"name": "HSE06, without phonons or spin–orbit coupling", "program": "dft", "known_error": "In our tests HSE06 closed several narrow gaps, of up to 0.3 eV, and an optical one of 0.75 eV. A zero can also be false where the real crystal has a lower symmetry."}, "notes": ["The calculation keeps the crystal's symmetry, so it could miss a gap that needs orbitals or charges to order, or atoms to pair."], "structure": {"cell": {"a": 7.252, "b": 12.576, "c": 7.568, "beta": 108.85}, "sites": [["Y", "4i", 0.2806, 0, 0.7779], ["Y", "8j", 0.2461, 0.3231, 0.7719], ["Cu", "4g", 0, 0.3311, 0], ["Te", "2a", 0, 0, 0], ["Te", "2d", 0, 0.5, 0.5], ["Te", "4h", 0, 0.1574, 0.5]], "relaxed_in": "r²SCAN+rVV10", "starting_structure": "a calculated one from the Alexandria database"}, "values": {"band_gap_eV": 0.0, "band_gap_with_spin_orbit_eV": null}, "ground_state": {"method": "r²SCAN+rVV10", "program": "dft", "energy_above_hull_meV_per_atom": 71, "band_gap_eV": 0.0, "band_gap_with_spin_orbit_eV": 0.0, "magnetic_order": "none"}, "notes_on_the_results": {"notes": ["HSE06 with spin–orbit coupling wasn't run, since so plain a metal would have no gap with it either."]}, "run_times": {"this_property": ["HSE06 single point with band energies (12 atoms, 60 k-points, bands at 14 k-points): 2.4 min on 16 vCPUs (Intel Xeon).", "HSE06 single point (12 atoms, 60 k-points): 23 s on 16 vCPUs (AMD EPYC).", "Together these used 44 vCPU-minutes."]}}